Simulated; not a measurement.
{"step": "CH3CH2CH2C* → CH3CH2CHC* + H*", "face": "Al₃Sc(111)", "about": "Part of a network of reactions for the thermal atomic layer deposition of Al3Sc on itself. The slab was cut from the crystal at rev-vdW-DF2's lattice (a = 4.094 Å), and is 7.3 Å thick, with its lowest 50% of atoms held and Al and Sc outermost. In rev-vdW-DF2 it had the lowest surface energy of 9 endings of 5 low-index faces that aren't polar, each in its smallest cell, at chemical potentials midway between those of the film's equilibria with its two neighbouring solids. In rev-vdW-DF2's tests of this slab with Cl, CO and an adatom, a finer k-mesh than the energies' moved an energy of adsorption by up to 0.03 eV (2.3%), a wider cell (where the site was the same) by 0.04 eV (2.8%), and more held layers by 0.11 eV (7.6%), where the percentages are of those energies' mean size.", "method": "Plane-wave PAW DFT in our DFT code. rev-vdW-DF2 made the structures and vibrations, from starts that learned potentials proposed, and r²SCAN+rVV10, optB88-vdW and RPBE are single points on those structures. optB88-vdW is close kin to rev-vdW-DF2, so their agreement shows little, and RPBE has no dispersion, so it binds large fragments too weakly. A star marks what is adsorbed. Each fragment is alone in its cell on a clean face, where a film that grows is crowded and rough. Energies are electronic, with no zero-point energy unless they say so. The slab is Al48Sc16, with its lowest 32 atoms held, in a cell of 1.16 nm² by 25 Å, with a dipole correction. Its k-mesh is 2×2 shifted for structures and 3×3 shifted for energies, which are extrapolated from a Gaussian smearing of 0.2 eV. Each energy had a search for lower electronic states. rev-vdW-DF2's also tested for a magnet, and the other methods have spin only where it found one. Wavenumbers are with the slab held still, so by the reduced mass the stretch of a bond to one of its atoms is too low, by up to about half where that atom is much the lighter. Reactants and products are each at their lowest found, and apart, from runs that aren't among those timed here. Atoms count as bonded within 1.22 times the sum of their covalent radii plus 0.1 Å, and hollows of different stacking aren't told apart.", "search": "The learned potential PET-MAD began 18 scans and 40 guesses with the bonds half made, and refined the lowest, which it also tried at 24 other places. Another learned potential climbed from 32 copies of the lowest tops. DFT tried 4 of the lowest paths, and a lower one may exist. Moves between sites and conformers are taken to be faster than the step. One calculator jumped between all these structures, which is the likely cause of any warning on its trajectory's energy.", "known_errors": ["Against 15 barriers of small molecules on Ru, Rh, Ir and NiAl, derived from measurements (three are those of functionals that match molecular beams, one of them RPBE), the mean absolute error was 0.41 eV (46% of the mean size) in rev-vdW-DF2, 0.50 (55%) in r²SCAN+rVV10, 0.35 (39%) in optB88-vdW and 0.16 (18%) in RPBE. On average rev-vdW-DF2 put the 7 from the gas 0.56 eV (77%) too low, the 5 splittings on the surface 0.29 eV (31%) too low and the 3 recombinations 0.28 eV (22%) too high. In rev-vdW-DF2, 29 differences between them of over 0.2 eV (0.87 on average) were 58% off, and 86% had the right sign. So rev-vdW-DF2 missed our pass mark (0.2 eV and 25%, with differences under 50% off and 85% right in sign). RPBE met it. Trends between faces are barely tested. No measured case had a halogen, a precursor or a large ligand, or was on Mo or a silicide.", "A random 162 steps were searched again on PET-MAD alone, about three times as hard and from another seed. In rev-vdW-DF2 its top was over 0.1 eV lower (about 14% of a typical barrier) in 24, and that much higher in 11. Only 10 of the lower ones were converged saddles that lead to the products, and those were at most 0.5 eV lower.", "As a test of the program alone, VASP made r²SCAN+rVV10 single points on the same structures for 1099 steps of smaller fragments without spin. Its barriers differed from our DFT code's by a mean 0.004 eV (0.6% of their mean size), and by at most 0.03."], "outcome": "The top is a saddle that was converged on DFT's forces, with a negative curvature along its mode. DFT relaxations from its two sides gave the structures before and after it. Those could stop at 0.05 eV/Å, so either may be a shelf and no true minimum.", "top_above_the_reactants_eV": {"rev-vdW-DF2": 0.54, "r²SCAN+rVV10": 0.56, "optB88-vdW": 0.57, "RPBE": 0.62, "range": "0.08 eV, 14% of their mean size (0.03 eV without RPBE)"}, "reaction_energy_eV": {"rev-vdW-DF2": -0.26, "r²SCAN+rVV10": -0.32, "optB88-vdW": -0.28, "RPBE": -0.26, "range": "0.06 eV, 21% of their mean size (0.06 eV without RPBE)", "signs": "agree"}, "rates": {"about": "By transition-state theory, at kT/h over the highest in free energy of the top and the two sides, with no tunnelling, diffusion or count of equivalent paths. Where two fragments meet, a constant is per site, and is to be multiplied by both coverages. The adsorbate's atoms vibrate harmonically on a rigid slab, with imaginary modes and those under 50 cm⁻¹ raised to that, which understates the entropy of what is loosely bound.", "°C": [200, 300, 400], "forward": {"rev-vdW-DF2_zero_point_change_to_the_top_eV": -0.16, "rev-vdW-DF2_prefactor_over_the_top_at_300_°C_per_s": "1.5e+13", "log10_rate_constant_per_s": {"rev-vdW-DF2": [9.1, 9.9, 10.5], "r²SCAN+rVV10": [8.9, 9.7, 10.3], "optB88-vdW": [8.8, 9.6, 10.2], "RPBE": [8.3, 9.2, 9.9], "range": [0.8, 0.7, 0.6], "range_without_RPBE": [0.3, 0.3, 0.3]}}, "backward": {"rev-vdW-DF2_zero_point_change_to_the_top_eV": -0.03, "rev-vdW-DF2_prefactor_over_the_top_at_300_°C_per_s": "8.2e+12", "log10_rate_constant_per_s": {"rev-vdW-DF2": [4.7, 6.2, 7.2], "r²SCAN+rVV10": [3.9, 5.5, 6.6], "optB88-vdW": [4.2, 5.7, 6.8], "RPBE": [3.8, 5.5, 6.6], "range": [0.9, 0.7, 0.6], "range_without_RPBE": [0.8, 0.7, 0.6]}}}, "in_rev-vdW-DF2": {"apart": {"CH3CH2CH2C*": "C to 2 Al and 1 Sc; C to 1 Sc; H to 1 Sc", "CH3CH2CHC*": "C to 2 Al and 1 Sc", "H*": "H to 2 Al and 1 Sc"}, "along_the_path": {"before": {"eV_against_the_top_on_the_structures_mesh": -0.54, "parting_C2–H4_Å": 1.16, "bonded": "C to 2 Al and 1 Sc; C to 1 Sc; H to 1 Sc"}, "top": {"eV_against_the_top_on_the_structures_mesh": 0.0, "parting_C2–H4_Å": 1.62, "bonded": "C to 2 Al and 1 Sc; C to 1 Sc; H to 1 Sc"}, "after": {"eV_against_the_top_on_the_structures_mesh": -0.69, "parting_C2–H4_Å": 3.15, "bonded": "C to 2 Al and 1 Sc; H to 2 Al and 1 Sc"}}, "at_the_top": {"bonds_to_the_slab_Å": {"C1–Al(s)": [1.98, 2.01], "C1–Sc(s)": [2.24], "C2–Sc(s)": [2.5], "H4–Sc(s)": [1.97]}, "own_bonds_Å": {"C1–C2": 1.41, "C2–C5": 1.52, "C5–C8": 1.52}, "bader_charge_e": -1.99, "bader_charges_e": {"C1": -1.59, "C2": -0.09, "C5": 0.04, "C8": 0.03}, "work_function_eV": {"clean": 4.43, "with_it": 4.13}, "d_band_centre_of_the_bonded_atoms_when_clean_eV": 1.95, "largest_move_of_a_slab_atom_Å": 0.24, "wavenumbers_cm-1": "984i 49 59 81 187 217 248 323 425 496 589 613 756 874 984 1027 1064 1080 1215 1232 1272 1337 1362 1376 1403 1444 1446 2857 2915 2928 2939 2999 3014", "structure_Å": "C1 0.00 0.00 1.19; C2 1.03 -0.10 2.15; H3 1.38 0.84 2.62; H4 2.43 -0.03 1.34; C5 1.20 -1.30 3.07; H6 0.29 -1.38 3.69; H7 1.21 -2.23 2.45; C8 2.44 -1.24 3.95; H9 2.42 -0.35 4.60; H10 3.36 -1.19 3.34; H11 2.51 -2.12 4.60; Sc(s) 1.53 -0.96 -0.14; Al(s) -1.40 -1.01 0.22; Al(s) -0.02 1.61 -0.01"}}, "run_times": ["a search for a fragment's poses with the learned potential PET-MAD (75 atoms): 488 s on 16 vCPUs (AMD EPYC).", "a search for a step's saddles with the learned potential PET-MAD (75 atoms): 584 s on 16 vCPUs (AMD EPYC).", "rev-vdW-DF2 search for a saddle and its ends in our DFT code, with the learned potential PET-MAD choosing the steps, 2 runs (75 atoms): 392 to 709 s each on 16 vCPUs (AMD EPYC).", "rev-vdW-DF2 relaxation of a slab in our DFT code (64 atoms): 17 s on 16 vCPUs (AMD EPYC).", "rev-vdW-DF2 single point on a slab in our DFT code, with a search for lower electronic states, 3 runs (64 to 75 atoms): 14 to 190 s each on 16 vCPUs (AMD EPYC).", "r²SCAN+rVV10 single point on a slab in our DFT code, with a search for lower electronic states, 2 runs (64 to 75 atoms): 59 to 117 s each on 16 vCPUs (AMD EPYC).", "optB88-vdW single point on a slab in our DFT code, with a search for lower electronic states, 2 runs (64 to 75 atoms): 23 to 48 s each on 16 vCPUs (AMD EPYC).", "RPBE single point on a slab in our DFT code, with a search for lower electronic states, 2 runs (64 to 75 atoms): 12 to 36 s each on 16 vCPUs (AMD EPYC).", "searches for saddles and their ends with a learned potential, and not DFT (75 atoms): 7 s on one shared H100.", "rev-vdW-DF2 force constants of an adsorbate by finite differences in our DFT code, 2 runs (75 atoms): 387 to 488 s each on 16 vCPUs (AMD EPYC)."]}